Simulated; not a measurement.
{"film": "amorphous Ga–Zn oxide (Ga:Zn = 1:5)", "defect": "an oxygen vacancy", "method": "Plane-wave PAW DFT in VASP 6.6.1, with the potentials In_d, Ga_d_GW, Zn, O and H, at 450 eV, in a periodic amorphous cell of about 72 metal atoms, made self-consistent at the one k-point (¼, ¼, ¼). Each run begins with a rough one in PBEsol, which in a charged cell gives a BRMIX warning, as it starts from neutral atoms. Every run is a single point at a structure that r²SCAN relaxed in our DFT code, in a cell that a learned potential had quenched. A defect's structure is a minimum from a search about one site. It needn't be the lowest there, nor its charge the stable one. The cell has one defect for about 100 O, and a uniform background cancels any charge. Its O are matched to the perfect film's by the least movement, which also names any vacant site, and a distance from the defect is from the nearest of that site and its H. The O K edge is the absorption of X-rays by one O's 1s electron, in the dipole approximation, as the mean of three polarisations. The cell is made self-consistent, without spin, with a whole 1s electron or half of one taken from that O and from the cell, in the meta-GGA r²SCAN or LAK. With that density held, the empty levels are found at four special k-points. A line's energy is its level, plus the cost in total energy of the whole hole in the same functional, plus one constant for each method, which puts crystalline ZnO's highest peak at 537.6 eV, the median of seven published spectra, which span 1.1 eV. Lines are Gaussians, 1 eV wide at half height, and there are no vibrations or excitations of a second electron. Everything is for 528 to 548 eV. The edge is where the cross-section first reaches 0.25 Mb, the mean energy is weighted by it, and a peak is a maximum that stands out by 3% of the highest. An initial-state shift is the depth of r²SCAN's 1s level with no hole, less the mean in the perfect cell. For that, the levels of the half of the atoms that lie furthest from the defect are aligned with the perfect cell's. The O is the hydroxyl's, or at a vacancy the one within 4 Å whose level the vacancy changes most, up or down. It's compared with the O at the same site of the perfect film. A film's spectrum would be the mean over all its O. In, Ga and Zn count as bonded to O within 2.65, 2.35 and 2.5 Å, and to H within 2.45, 2.2 and 2.25, and H to O within 1.3.", "film's_making": "The film is modelled by 7 cubic, periodic and stoichiometric cells of 150 atoms, with no surface and no hydrogen of their own. A learned potential cooled each from a melt, at 30 K/ps from 1,900 to 700 K, at no pressure. Most compositions were cooled more slowly, but those like this one then tend to crystallise. 1 more of this film's cells was dropped for beginning to crystallise. r²SCAN relaxed the cells to zero pressure, though a cube keeps a shear stress of about 1 GPa, and aged them: it put a vacancy (neutral, and +2) or a proton at each O, or a hydride beside each metal atom, relaxed, undid that and relaxed again, and kept any form that was over 0.04 eV lower with no O–O or metal–metal bond. A wider search can still find lower ones. A sputtered or ALD film isn't made so, and its structure may differ.", "known_errors": "At three sites in r²SCAN with a whole hole, a 3×3×3 mesh in place of the four k-points changed the cross-section by 1% on average, and moved the edge and peaks by at most 0.1 eV, though a faint peak can come or go. No larger cell was tried, and no second code has repeated a spectrum.", "lab_check": "Six measured peaks of crystalline β-Ga₂O₃, In₂O₃ and Mg(OH)₂ were compared with our nearest ones. On the scale that we had fixed beforehand, from the highest peaks of ZnO and MgO, r²SCAN's with a whole hole were 1.0 eV off on average, or 30% of the peaks' spacing, which misses our bar of 15%. That matched different peaks of MgO, so after seeing the spectra we set the scale here on ZnO alone. On it the miss is 0.5 eV (15%) with a whole hole in either functional, which is no fresh test. Half a hole does as well on the oxides, but gives no separate first peak in the hydroxide. The heights weren't checked, and we found no measured spectrum of a film like these or of a defect.", "series": "O K edges: oxygen vacancies in amorphous Ga–Zn oxide (Ga:Zn = 1:5)", "cell": {"name": "cell 7, site 147", "atoms_with_no_defect": "Ga12 Zn60 O78", "side_Å": 12.29, "film's_density_g/cm³": 5.27}, "charge": "0", "metals_about_the_vacant_site_in_the_perfect_film": "Zn4", "atoms_within_4_Å_of_the_defect_or_described_below,_by_their_numbers_in_this_cell,_xyz_in_Å": "the vacant site: 0.00 0.00 0.00; Zn 68: 0.71 0.10 1.05; Zn 35: 0.62 -1.14 -1.17; Zn 61: -0.02 1.39 -1.09; O 93: -0.69 0.91 2.32; O 142: 0.53 -1.42 2.42; Zn 46: -2.28 -0.01 1.82; O 109: 2.22 1.45 1.24; O 147: -0.28 -0.71 -3.00; O 101: -1.80 1.62 -2.05; O 112: -0.45 -2.90 -1.31; O 128: -2.41 -1.82 1.10; O 73: 1.28 1.54 -2.62; O 135: -0.05 3.29 -0.45; O 102: 2.41 -1.63 -1.84; Zn 64: -0.87 -2.72 1.95; Zn 38: -2.28 -2.60 -0.64; Zn 34: -2.19 -0.13 -2.85; Zn 71: 1.55 3.33 0.70; Zn 47: -0.05 -0.18 3.84; Zn 55: -3.36 1.68 -0.85; O 79: -3.67 1.09 1.04; Zn 42: 3.86 0.90 0.40", "O": "atom 142", "is": "the most changed O within 4 Å", "neighbours_(and_how_many_O_each_metal_has)": "Zn at 1.94 Å (4 O), Zn at 1.97 Å (4 O), Zn at 1.98 Å (4 O), Zn at 2.05 Å (3 O)", "from_the_defect_Å": 2.85, "in_the_perfect_film": "Zn at 1.94 Å (4 O), Zn at 1.96 Å (4 O), Zn at 1.97 Å (4 O), Zn at 1.99 Å (4 O)", "moved_from_there_Å": 0.12, "initial-state_shift_in_r²SCAN_eV": -0.33, "of_which_the_change_from_the_perfect_film_eV": -0.39, "absorption_in_the_perfect_film": {"cross-section_in_Mb_at_every_0.5_eV_from_528_eV": {"r²SCAN, whole hole": "0.00 0.00 0.00 0.00 0.00 0.00 0.01 0.04 0.13 0.27 0.46 0.66 0.90 1.18 1.30 1.25 1.14 0.92 0.72 0.66 0.67 0.69 0.64 0.53 0.45 0.41 0.38 0.36 0.40 0.49 0.53 0.50 0.47 0.41 0.33 0.31 0.32 0.33 0.34 0.36 0.37", "r²SCAN, half a hole": "0.00 0.00 0.00 0.00 0.00 0.01 0.04 0.10 0.18 0.29 0.40 0.53 0.75 0.99 1.18 1.38 1.41 1.16 0.94 0.86 0.92 0.95 0.81 0.66 0.57 0.50 0.45 0.46 0.54 0.62 0.64 0.64 0.56 0.44 0.38 0.37 0.37 0.38 0.39 0.41 0.41", "LAK, whole hole": "0.00 0.00 0.00 0.00 0.00 0.00 0.01 0.06 0.16 0.31 0.49 0.70 0.95 1.20 1.26 1.19 1.06 0.83 0.65 0.62 0.64 0.65 0.60 0.51 0.44 0.39 0.35 0.34 0.38 0.46 0.51 0.48 0.45 0.40 0.33 0.30 0.30 0.32 0.33 0.35 0.37"}, "peaks_in_eV_(and_Mb)": {"r²SCAN, whole hole": "535.0 (1.30), 543.0 (0.53)", "r²SCAN, half a hole": "535.8 (1.43), 538.3 (0.96), 543.2 (0.64)", "LAK, whole hole": "534.9 (1.26), 543.0 (0.51)"}, "edge_eV": {"r²SCAN, whole hole": 532.43, "r²SCAN, half a hole": 532.34, "LAK, whole hole": 532.32}, "mean_energy_eV": {"r²SCAN, whole hole": 538.63, "r²SCAN, half a hole": 538.9, "LAK, whole hole": 538.55}}, "absorption_with_the_defect": {"cross-section_in_Mb_at_every_0.5_eV_from_528_eV": {"r²SCAN, whole hole": "0.00 0.00 0.00 0.00 0.00 0.02 0.06 0.12 0.23 0.38 0.54 0.74 1.01 1.20 1.17 1.00 0.89 0.78 0.66 0.62 0.62 0.59 0.53 0.50 0.47 0.42 0.40 0.42 0.45 0.48 0.52 0.56 0.54 0.46 0.38 0.35 0.36 0.38 0.36 0.35 0.36", "r²SCAN, half a hole": "0.00 0.00 0.00 0.01 0.02 0.05 0.10 0.18 0.28 0.38 0.48 0.65 0.93 1.15 1.19 1.16 1.09 0.97 0.90 0.84 0.79 0.73 0.67 0.62 0.56 0.50 0.50 0.52 0.53 0.59 0.67 0.69 0.62 0.51 0.43 0.42 0.44 0.42 0.39 0.40 0.44", "LAK, whole hole": "0.00 0.00 0.00 0.00 0.01 0.03 0.06 0.14 0.27 0.41 0.56 0.78 1.05 1.20 1.13 0.94 0.83 0.71 0.60 0.58 0.58 0.55 0.50 0.49 0.46 0.41 0.38 0.40 0.43 0.46 0.50 0.53 0.52 0.45 0.38 0.35 0.36 0.36 0.35 0.34 0.36"}, "peaks_in_eV_(and_Mb)": {"r²SCAN, whole hole": "534.6 (1.22), 543.6 (0.56)", "r²SCAN, half a hole": "534.9 (1.19), 543.4 (0.69)", "LAK, whole hole": "534.6 (1.21), 543.6 (0.53)"}, "edge_eV": {"r²SCAN, whole hole": 532.07, "r²SCAN, half a hole": 531.84, "LAK, whole hole": 531.94}, "mean_energy_eV": {"r²SCAN, whole hole": 538.69, "r²SCAN, half a hole": 538.86, "LAK, whole hole": 538.62}}, "change_from_the_perfect_film_eV": {"edge": {"r²SCAN, whole hole": -0.36, "r²SCAN, half a hole": -0.49, "LAK, whole hole": -0.38}, "mean energy": {"r²SCAN, whole hole": 0.06, "r²SCAN, half a hole": -0.04, "LAK, whole hole": 0.07}}, "run_times": ["r²SCAN ground state, with core levels and field gradients, in VASP, 2 runs (149 to 150 atoms): 409 to 501 s each on 16 vCPUs (AMD EPYC, Intel Xeon).", "r²SCAN single point with a core hole, and its absorption at that density, in VASP, 2 runs (149 to 150 atoms): 1,104 to 1,496 s each on 16 vCPUs (AMD EPYC).", "r²SCAN single point with half a core hole, and its absorption at that density, in VASP, 2 runs (149 to 150 atoms): 1,137 to 1,489 s each on 16 vCPUs (AMD EPYC, Intel Xeon).", "LAK single point with a core hole, and its absorption at that density, in VASP, 2 runs (149 to 150 atoms): 1,087 to 1,309 s each on 16 vCPUs (AMD EPYC, Intel Xeon).", "LAK ground state, with core levels and field gradients, in VASP, 2 runs (149 to 150 atoms): 514 to 666 s each on 16 vCPUs (AMD EPYC, Intel Xeon)."]}